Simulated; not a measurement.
{"material": "amorphous Fe₆₄Ni₁₈B₁₀Ta₈", "nominal_atomic_percent": {"B": 10.0, "Fe": 64.0, "Ni": 18.0, "Ta": 8.0}, "how_its_cells_were_made": "The learned potential PET-OMat-S 1.0 cooled 4 melts of about 100 atoms (starting temperature 4000 to 4400 K) at 110 to 120 K/ps, with its pressure corrected to DFT's, to 45% of their starting temperature, and then to 300 K in a few ps. VASP, in r²SCAN at one k-point, with collinear spin from a ferromagnetic start, then relaxed each glass's atoms and volume at 0 K. So fast a quench leaves more disorder than a real glass has, and the composition may really crystallise or unmix.", "cell": "Number 4 of 4. One cell's values scatter about the glass's.", "atoms_in_the_cell": {"B": 10, "Fe": 64, "Ni": 18, "Ta": 8}, "structure": {"method": "A learned potential's quench, relaxed in r²SCAN by VASP.", "cubic_cell_side_angstrom": 10.498, "positions_angstrom": {"B": [[2.81, 10.18, 1.25], [5.25, 7.93, 0.9], [3.42, 9.67, 4.29], [10.36, 6.22, 3.02], [3.02, 7.55, 9.23], [6.22, 1.17, 5.08], [3.88, 3.53, 0.07], [4.55, 9.26, 5.96], [6.89, 3.91, 9.57], [8.84, 0.12, 6.32]], "Fe": [[3.44, 2.21, 8.86], [1.15, 3.45, 8.1], [5.98, 2.69, 0.67], [1.38, 4.99, 3.68], [1.5, 7.57, 4.2], [9.15, 4.04, 6.24], [7.49, 0.59, 0.77], [5.47, 9.32, 7.98], [0.12, 4.4, 1.75], [5.41, 0.76, 9.56], [1.8, 3.04, 10.49], [9.61, 10.49, 1.85], [8.22, 2.43, 2.09], [1.15, 0.95, 1.34], [2.3, 9.48, 5.99], [6.74, 9.96, 6.13], [0.17, 5.74, 7.54], [0.9, 3.69, 5.64], [6.54, 4.36, 2.85], [10.27, 9.54, 4.85], [10.0, 8.53, 8.67], [7.91, 10.35, 8.3], [0.31, 10.36, 7.09], [3.36, 7.08, 0.63], [3.81, 3.58, 6.86], [3.45, 0.74, 2.96], [5.82, 1.65, 3.01], [1.41, 9.64, 2.89], [7.75, 2.83, 4.45], [6.65, 4.1, 6.99], [3.64, 1.52, 0.72], [10.33, 2.03, 3.18], [9.79, 8.26, 2.84], [8.28, 6.3, 2.78], [3.53, 8.54, 2.43], [3.54, 5.86, 3.16], [6.84, 5.77, 8.88], [3.79, 9.37, 10.09], [9.65, 0.27, 9.86], [1.58, 0.9, 4.56], [2.07, 1.64, 6.77], [8.8, 4.06, 8.58], [7.51, 2.04, 9.2], [9.81, 1.88, 7.94], [9.92, 2.46, 0.16], [4.87, 5.36, 5.09], [5.58, 9.63, 4.02], [5.54, 3.08, 5.06], [3.63, 7.78, 7.28], [9.89, 6.72, 0.94], [1.48, 6.91, 1.94], [5.15, 10.18, 1.52], [1.13, 8.96, 0.52], [7.7, 1.82, 6.57], [8.28, 6.28, 6.93], [9.41, 4.36, 3.8], [6.49, 9.21, 10.25], [9.82, 6.57, 5.06], [9.95, 1.71, 5.5], [7.23, 7.01, 0.52], [4.33, 3.44, 2.28], [7.31, 5.43, 4.9], [0.3, 4.81, 9.94], [6.06, 7.51, 6.13]], "Ni": [[3.57, 0.02, 7.72], [4.85, 5.72, 7.44], [1.11, 6.96, 9.63], [5.08, 7.31, 9.34], [4.22, 0.8, 5.4], [5.13, 3.75, 8.9], [7.34, 8.94, 2.18], [1.85, 8.93, 8.46], [7.82, 8.09, 4.48], [3.88, 7.74, 4.79], [1.94, 2.86, 2.39], [8.84, 8.65, 6.59], [7.41, 7.98, 8.45], [9.1, 6.47, 9.31], [0.72, 7.83, 6.59], [8.88, 8.75, 0.28], [2.6, 4.86, 1.17], [5.48, 1.67, 7.34]], "Ta": [[3.1, 3.11, 4.52], [5.8, 7.11, 3.12], [2.96, 5.2, 9.04], [2.4, 5.77, 6.0], [8.22, 4.61, 0.68], [1.52, 0.71, 9.33], [5.24, 5.36, 0.63], [8.08, 0.23, 3.94]]}}, "density": {"method": "The volume that VASP's r²SCAN gave after the learned potential's quench.", "known_error": "Against 31 measured amorphous metals it was 3% high on average, and its root-mean-square error in a change was 9%.", "g_per_cm3": 8.88}}